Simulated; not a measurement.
{"formula": "YMgSn2", "space_group": "P4/mmm", "property": "plasma frequency and Fermi velocity", "method": {"name": "r²SCAN", "program": "The DFT code and BoltzTraP2 26.3.1", "known_error": "In our tests on 28 metals, its plasma frequencies missed the measured ones by 13% in the median and were mostly too high, most of all in the magnets Fe and FeSn, at 1.7 and 2.6 times the measured."}, "notes": ["BoltzTraP2 interpolated the bands from 3255 irreducible k-points. The sums over the Fermi surface are at 300 K, without spin–orbit coupling. The plasma frequency is Drude's, unscreened. All electrons are taken to have one mean free path λ, which isn't calculated. Correlations that make electrons heavier are left out."], "structure": {"cell": {"a": 4.76, "c": 4.348}, "sites": [["Y", "1a", 0, 0, 0], ["Mg", "1c", 0.5, 0.5, 0], ["Sn", "2e", 0, 0.5, 0.5]], "relaxed_in": "r²SCAN", "starting_structure": "a calculated one from the Alexandria database"}, "values": {"plasma_frequency_eV": 6.55, "rms_fermi_velocity_1e5_m_per_s": 9.09, "resistivity_times_mean_free_path_1e-16_ohm_m2": 11.3, "lowest_plasma_frequency_eV": 5.59, "highest_plasma_frequency_eV": 6.99, "resistivity_times_mean_free_path_along_best_axis_1e-16_ohm_m2": 10.2, "resistivity_times_mean_free_path_along_worst_axis_1e-16_ohm_m2": 14.1}, "ground_state": {"method": "r²SCAN", "program": "dft", "energy_above_hull_meV_per_atom": 53, "magnetic_order": "none"}, "notes_on_the_results": {"notes": ["The plasma frequency is 6.99 eV in the ab plane and 5.59 along c, with a root mean square of 6.55. On their own k-mesh, these sums have 0.49 states per eV and atom at the Fermi level.", "The resistivity times λ is 10.2 × 10⁻¹⁶ Ω m² in the ab plane and 14.1 along c, with a harmonic mean of 11.3.", "The remaining notes are on the crystal's structure and ground state.", "The crystal lies 53 meV per atom above another structure of this formula, one from OQMD in space group I-42m."]}, "run_times": {"this_property": ["r²SCAN single point with band energies, 7 runs (4 atoms, 432 k-points): from 5 s (bands at 80 k-points) to 14 s (bands at 320 k-points) on 4 vCPUs, summing to 74 s.", "r²SCAN single point with band energies, 2 runs (4 atoms, 432 k-points): 9 s (bands at 1,264 k-points) and 15 s (bands at 3,255 k-points) on 16 vCPUs (AMD EPYC).", "BoltzTraP2, band interpolation and Boltzmann transport, 4 runs (4 atoms, 3 bands): from 8 s (80 irreducible k-points) to 15 s (1,264 irreducible k-points) on 4 vCPUs (AMD EPYC), summing to 41 s.", "BoltzTraP2, band interpolation and Boltzmann transport (4 atoms, 3 bands, 3,255 irreducible k-points): 47 s on 32 vCPUs (AMD EPYC).", "Together these used 39 vCPU-minutes."]}}